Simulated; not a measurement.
{"formula": "Sc2MnRh9", "space_group": "P4/mmm", "property": "magnetic ground state among collinear orders", "method": {"name": "r²SCAN", "program": "dft", "known_error": "On metals of V to Ni other than oxides and halides in our tests, it told rightly whether a magnet has a net moment or is an antiferromagnet in 82 of 96, made strong magnets' net moments 14% too large on average, and gave moments to 13 of 22 that have no magnetic order. Its competing phases and elements may have used any of our builds. Put on one zero, their energies agreed within 0.13 meV per atom in nine of ten, but about one magnetic run in fifty ended in another state."}, "notes": ["The moments are spins alone, and a site's is that within a sphere whose radius is about 0.4 of its atom's shortest bond.", "A label such as Rh4 counts that element's sites, in the structure's order.", "Plain r²SCAN's moments in the antiferromagnetic metals that we tested were about right where the measured ones are large, but 1 to 2 μB too high where those are about 2 μB or less. Plain r²SCAN also gives moments, small or large, to many metals that have no magnetic order."], "caution": "Some of these results are doubtful; see the notes after them.", "values": {"magnetic_order": "antiferromagnetic", "kind_of_order_is_decided_in_this_method": true, "net_moment_μB_per_formula_unit": 0.0, "site_moments_μB": {"Mn": [3.77, -3.77], "Rh4": [0.08, -0.08, 0.0]}, "list_of_orders": [{"order": "the ground state's order (spins opposed in half of the Mn–Mn pairs at 3.86 Å and all at 11.66 Å)", "energy_meV_per_magnetic_atom": -59}, {"order": "spins opposed in half of the Mn–Mn pairs at 3.86 Å and none at 11.66 Å", "energy_meV_per_magnetic_atom": -58}, {"order": "spins opposed in none of the Mn–Mn pairs at 3.86 Å and all at 11.66 Å", "energy_meV_per_magnetic_atom": -4.2}, {"order": "parallel spins", "energy_meV_per_magnetic_atom": 0}, {"order": "spins opposed in all of the Mn–Mn pairs at 3.86 Å and none at 11.66 Å", "energy_meV_per_magnetic_atom": 5.6}]}, "structure": {"cell": {"a": 3.862, "c": 11.623}, "sites": [["Sc", "2g", 0, 0, 0.3322], ["Mn", "1a", 0, 0, 0], ["Rh", "1c", 0.5, 0.5, 0], ["Rh", "2e", 0, 0.5, 0.5], ["Rh", "2h", 0.5, 0.5, 0.3304], ["Rh", "4i", 0, 0.5, 0.1592]], "relaxed_in": "r²SCAN", "starting_structure": "a calculated one from the Alexandria database"}, "ground_state": {"method": "r²SCAN", "program": "dft", "energy_above_hull_meV_per_atom": 13}, "notes_on_the_results": {"notes": ["By their coarse meshes of k-points, the list's energies can be several meV off.", "Spins are opposed in half of the Mn–Mn pairs at 3.86 Å and in all at 5.46 Å. The spins form alternating (101) layers, 3.7 Å apart.", "This is the lowest state found from six collinear starts. The list's distances and energies, per Mn, are from rougher runs with fewer k-points, on the structure relaxed from parallel spins. With the two compared states relaxed and with the full k-points, this state lies 47 meV per Mn below parallel spins. The list leaves out further states, from +10.5 up."]}}